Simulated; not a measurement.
{"formula": "Mo3Te4Se2", "space_group": "P3m1", "property": "Pockels effect", "method": {"name": "r²SCAN perturbation theory for χ⁽²⁾, the Raman tensors and the Born charges, and r²SCAN+rVV10 finite displacements for the vibrations at Γ, in a clamped cell at 0 K and at low optical frequency", "program": "The DFT code, with our own scripts for combining those by Veithen, Gonze and Ghosez's formula", "known_error": "The error of these figures isn't known, since our tests against measurement counted no such run."}, "notes": ["The values leave out spin–orbit coupling."], "caution": "Some of these results are doubtful; see the notes after them.", "values": {"largest_r_pm_per_V": null, "largest_n3r_pm_per_V": null, "largest_n3r_over_the_permittivity_along_the_field_pm_per_V": null}, "structure": {"cell": {"a": 3.457, "c": 21.417}, "sites": [["Mo", "1a", 0, 0, 0], ["Mo", "1a", 0, 0, 0.3479], ["Mo", "1b", "1/3", "2/3", 0.6648], ["Te", "1a", 0, 0, 0.5795], ["Te", "1a", 0, 0, 0.7501], ["Te", "1b", "1/3", "2/3", 0.0853], ["Te", "1b", "1/3", "2/3", 0.9147], ["Se", "1b", "1/3", "2/3", 0.2728], ["Se", "1b", "1/3", "2/3", 0.4232]], "relaxed_in": "r²SCAN+rVV10", "starting_structure": "a calculated one from the Alexandria database"}, "ground_state": {"method": "r²SCAN+rVV10", "program": "dft", "energy_above_hull_meV_per_atom": 38, "magnetic_order": "none"}, "notes_on_the_results": {"notes": ["This run failed a check, so its figures are only in these notes, as calculated, and aren't given as values. In r²SCAN+rVV10 the least direct gap is only 0.38 eV, under our limit of 0.7 eV, below which a response of third order depends strongly on the gap, and may not be converged.", "The electrons' response keeps r²SCAN's own gap, which is about 0.7 eV on its k-mesh, though a mesh can miss the band edges. The cell is clamped, as above its acoustic resonances, so the part that a piezoelectric strain adds is left out.", "r in pm/V, with its electrons' and its ions' parts in brackets, and x along a and z along c: r₃₃ = +4.11 (+3.90, +0.21), r₅₁ = −0.35 (−0.34, −0.01), r₂₂ = +0.18 (+0.13, +0.05), r₁₃ = −0.14 (−0.13, −0.01), and symmetry gives the rest.", "The largest coefficient for any polarisation of the light and direction of the field is 4.11 pm/V, for light polarised along c and a field along c. The clamped permittivity along that field is 6.97.", "Of that coefficient, taken as positive, the electrons give +3.90 pm/V and the ions +0.21. The ions' largest parts come from the vibrations at 29 cm⁻¹ (+0.10 pm/V, with its kinetic energy 60% on Te, 29% on Mo and 11% on Se), 34 cm⁻¹ (+0.08 pm/V, with 35% on Se, 33% on Mo and 32% on Te) and 294 cm⁻¹ (+0.05 pm/V, with 73% on Mo and 27% on Te).", "The electrons' refractive index n at low frequency is 4.223 for light polarised across c and 2.621 along it. A field E changes the refractive index n by −n³rE/2.", "The product n³r reaches 74.0 pm/V, for about the same light and field as r.", "The ratio of n³r to the clamped permittivity along the field reaches 10.6 pm/V, for about the same light and field as r.", "The remaining notes are on the crystal's structure and ground state.", "In a separate calculation of its elastic constants at 0 K, a strain lowered the structure's energy, so it came out mechanically unstable. These values are for it undistorted.", "In r²SCAN+rVV10, a gap as narrow as this crystal's is often half the real one, or less."]}, "run_times": {"this_property": ["r²SCAN DFPT Raman tensors and χ⁽²⁾ with their ground state (9 atoms, 98 k-points, 675-point k-mesh for the density and further k-points of its own for the field's response): 8.2 min on 16 vCPUs (Intel Xeon).", "r²SCAN+rVV10 finite-difference Γ-point phonons with their ground state (9 atoms, 225 k-points): 3.5 min on 16 vCPUs (Intel Xeon).", "r²SCAN DFPT permittivity and Born charges with their ground state (9 atoms, 225 k-points, further k-points of its own for the field's response): 86 s on 16 vCPUs (AMD EPYC).", "Together these used 3.5 vCPU-hours."]}}